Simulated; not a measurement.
{"formula": "VSiO(PO4)2", "space_group": "P4/ncc", "property": "vacancy", "of": {"defect": "O vacancy", "site": ["O", "4c", 0.25, 0.25, 0.4489], "charge": 0}, "method": {"name": "r²SCAN+U (U = 1 eV on V) supercell, relaxed in a fixed cell", "program": "dft", "known_error": ""}, "notes": ["It is in an antiferromagnetic supercell of 104 atoms that repeats every 11.9 Å.", "With a U, the energy of elemental O has a shift that is fitted to measured formation enthalpies.", "In the compound the chemical potential of O is at most its element's, and wherever it is lower, the vacancy costs less by as much.", "Only the neutral defect was calculated, though in a crystal with a gap a charged one may cost less.", "An element's sites are numbered in the order in which the structure lists them.", "The remaining notes are on the crystal's structure and ground state.", "r²SCAN+U can choose the wrong magnetic order, or give one to a crystal that really has none.", "A U can give moments to a compound with one d electron that really has none, as it does the metal SrVO₃, and VO₂, whose ions really pair."], "caution": "The crystal's structure or ground state is in some doubt; see the notes after the results.", "values": {"formation_energy_with_its_atom_put_in_its_element_eV": 2.23, "element_as": "O₂'s fitted energy", "change_of_net_moment_muB": 2.0}, "structure": {"origin_choice": 2, "cell": {"a": 8.739, "c": 8.151}, "sites": [["V", "4c", 0.25, 0.25, 0.1445], ["Si", "4b", 0.75, 0.25, 0], ["P", "8f", 0.0706, 0.9294, 0.25], ["O", "4c", 0.25, 0.25, 0.4489], ["O", "16g", 0.0886, 0.0963, 0.6902], ["O", "16g", 0.1094, 0.6905, 0.6115]], "relaxed_in": "r²SCAN+U (U = 1 eV on V)", "starting_structure": "a measured one from the Crystallography Open Database"}, "ground_state": {"method": "r²SCAN+U", "program": "dft", "energy_above_hull_meV_per_atom": 6, "magnetic_order": "antiferromagnetic", "kind_of_order_is_decided_in_this_method": false}, "notes_on_the_results": {"notes": ["Of the sites that DFT relaxed, the cheapest is O1.", "Relaxing moves the nearest atom, V, by 0.96 Å outwards. The distances that shorten by 0.4 Å or more, to under 3.6 Å, are 1 O–V from 2.48 to 1.59 Å, 1 O–V from 2.48 to 1.77 Å and 1 V–V from 4.08 to 3.53 Å.", "The crystal's gap in r²SCAN+U is 2.61 eV, and the vacancy leaves 2.0 electrons in it, about 0.8 eV above the valence band, and 2.0 electrons in it, about 1.2 eV above the valence band. Its empty levels lie down to about 0.3 eV under the conduction band.", "Taken as a simple anion's, the vacancy frees two electrons. A U can hold them on single atoms, so relaxations were started with them on chosen atoms, and with none chosen. In the lowest, they go mainly to 1 V at 5.7 Å and 1 V at 6.6 Å from the empty site. The moment within those atoms' spheres is 1.4 to 1.5 μB, against 0.7 in the crystal. Every start ended in that state. Other placements may be lower.", "One O lies 8.2 Å away, about as far as the supercell reaches, yet its bond to one V, which is 6.6 Å from the defect, goes from 1.59 to 1.77 Å. So the distortion may be that of the defect and its copies together, and a lone one's may differ. A learned potential (PET-OMat) gave DFT its first guess. It also pushed the atoms around this vacancy to look for other minima, and the lowest that it reached in that way led DFT to the same energy as another starting structure. Further sites were relaxed only with that potential, which puts O2 and O3 higher, though it can misrank them.", "The remaining notes are on the crystal's structure and ground state.", "The magnetic order is undecided, since the lowest states are too close to rank with confidence.", "The gap depends on the order: in r²SCAN+U and on the same k-points, another state, with a net moment of 1.0 μB per formula unit, has a gap that is 0.11 eV narrower."]}, "run_times": {"this_property": ["The learned potential PET-OMat, relaxations of a supercell with a vacancy (103 atoms, 3 defect positions): 4.9 min on 16 vCPUs (AMD EPYC).", "r²SCAN+U relaxation in a fixed cell, 7 runs (2×2×2 k-mesh, spin-polarised): from 79 s (104 atoms, 10 steps) to 7.6 min (103 atoms, 14 steps) on 16 vCPUs, summing to 25 min.", "r²SCAN+U single point, 3 runs (spin-polarised): from 12 s (52 atoms, 16 k-points) to 41 s (103 atoms, 16 k-points) on 16 vCPUs (AMD EPYC), summing to 76 s.", "Together these used 8.3 vCPU-hours.", "Its runs, timed or not, include those on the perfect crystal, but not any shared ones behind its element's energy."]}}